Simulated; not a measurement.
{"formula": "AgPF6", "space_group": "R-3", "property": "orbital make-up of the electronic states", "method": {"name": "r²SCAN, with Löwdin's projections of the states", "program": "our DFT code", "known_error": "In our tests on 61 crystals, our DFT code and VASP agreed within 0.05 eV on a centre and 1 point on a share nine times in ten, but another choice of orbitals often changes a share by 10 to 60% of itself, and typically moves a centre by 0.1 eV, or by 0.3 for an early metal's d and 0.7 for a metal's p."}, "notes": ["Our DFT code projects the states on free atoms' orbitals, made orthogonal by Löwdin's method, and our own script averages over energy, so counts and shares are approximate.", "A shell's centre is the mean energy of the middle 80% of its filled states, over all its element's atoms, and its marks are the means around their 10% and 90% points. Its count includes its share of the bonds, so a formally empty shell has one too.", "What a shell has below the lowest energy that is counted, as in the 2s bands of N, O and F, is left out, so its count can be short.", "Energies are from the valence-band top, and states are counted down to −12 eV. A shell may have gaps between its marks, so its centre is a mean and needn't be a level. Weight in a distant band can pull a mark far out, and the centre too.", "The shares of the highest filled and the lowest empty state are means over any states that are degenerate with them. Those within 0.3 eV can differ, since a flatter band nearby can outweigh that state.", "The remaining notes are on the crystal's structure and ground state.", "r²SCAN puts Cu's and Ag's filled d levels too high, so such a compound's gap is typically 1 to 2 eV too narrow, and can close."], "caution": "Some of these results are doubtful; see the notes after them.", "values": {"filled_shells": {"Ag 4d": {"electrons_per_atom": 10.0, "centre_eV": -0.37, "lower_mark_eV": -1.1, "upper_mark_eV": 0.0}, "P 3p": {"electrons_per_atom": 0.8, "centre_eV": -7.62, "lower_mark_eV": -7.7, "upper_mark_eV": -7.0}, "F 2p": {"electrons_per_atom": 5.6, "centre_eV": -4.51, "lower_mark_eV": -7.8, "upper_mark_eV": -2.5}}, "shares_within_0.3_eV_of_the_valence_band_top_percent": {"Ag 4d": 89, "F 2p": 10, "the rest": 1}, "shares_within_0.3_eV_of_the_conduction_band_bottom_percent": {"F 2p": 4, "the rest": 96}, "shares_of_the_highest_filled_state_percent": {"Ag 4d": 89, "F 2p": 11, "the rest": 1}, "shares_of_the_lowest_empty_state_percent": {"F 2p": 3, "the rest": 97}}, "structure": {"cell": {"a": 5.048, "c": 13.961}, "sites": [["Ag", "3a", 0, 0, 0], ["P", "3b", 0, 0, 0.5], ["F", "18f", 0.0516, 0.2838, 0.4332]], "relaxed_in": "r²SCAN", "starting_structure": "a calculated one from the Alexandria database"}, "ground_state": {"method": "r²SCAN", "program": "our DFT code", "energy_above_hull_meV_per_atom": 0, "magnetic_order": "none"}, "notes_on_the_results": {"notes": ["The rest of the states lies in shells that aren't named, such as most elements' outer s, or in no orbital, as between the atoms. At the conduction-band bottom it is so large that the named shells are a poor description. Most metals' empty p shells aren't projected on, so their neighbours' counts and shares take in part of that weight.", "The remaining notes are on the crystal's structure and ground state.", "Learned potentials relaxed some other structures of this formula and put them higher, and DFT didn't calculate them, so one may still be lower."]}, "run_times": {"this_property": ["Our DFT code, r²SCAN single point with density of states (8 atoms, 6×6×6 k-mesh, 13×13×13 k-mesh for the density of states): 15 s on 16 vCPUs (Intel Xeon)."]}}